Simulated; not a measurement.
{"formula": "ThAl4C4", "space_group": "I4/m", "property": "Seebeck coefficient against doping and temperature", "of": {"carriers": "electrons"}, "method": {"name": "Boltzmann equation at a constant relaxation time, on r²SCAN's bands with spin–orbit coupling", "program": "The DFT code and BoltzTraP2 26.3.1", "known_error": "In our tests on six undoped semimetals at 300 K, it had the wrong sign in four, and missed the measured coefficients by 9 to 177 μV/K. In later tests with the DFT code on ScAs and WSi₂, whose bands overlap by over 1 eV, it had the right signs, and missed their small coefficients by up to 7 μV/K. In our tests on 18 doped crystals with gaps under 1 eV in r²SCAN, it missed 76 measured coefficients by 24 μV/K in the median, and nine in ten by under 100."}, "notes": ["BoltzTraP2 interpolated the bands from 307 k-points that symmetry leaves distinct, and misses further points near the edges by about 1 meV.", "The undoped values hang on the gap, and the coefficient above all on the assumption that electrons and holes have the same relaxation time.", "Each mass is that of one parabolic band with as many electrons and the same conductivity or Seebeck coefficient. Those are of the electrons alone, and count the undoped crystal's own among them.", "The values without an axis are for grains of all orientations side by side.", "While one sign of carrier conducts, the coefficient depends on how the relaxation time changes with energy, and not on its length. The second set of values has scattering in proportion to the density of states, which in doped crystals missed measurements by more, nearly always falling short, and sometimes had the wrong sign.", "The highest power factor is sought among the dopings of 10¹⁷ to 10²¹ per cm³ that give the coefficient the carriers' own sign, and leave the Fermi level within 0.5 eV of the gap.", "Doping only moves the Fermi level in the static crystal's bands, which is crude at 10²¹ per cm³. Phonon drag and polarons are left out, and whether the crystal can be so doped or so heated isn't calculated."], "caution": "Some of these results are doubtful; see the notes after them.", "structure": {"cell": {"a": 8.223, "c": 3.333}, "sites": [["Th", "2a", 0, 0, 0], ["Al", "8h", 0.1798, 0.3584, 0], ["C", "8h", 0.2475, 0.5892, 0]], "relaxed_in": "r²SCAN", "starting_structure": "a calculated one from the Materials Project"}, "values": {"net_doping_per_cm3": [1e+18, 1e+19, 1e+20, 1e+21], "seebeck_coefficient_microvolt_per_K": {"300 K": [-210, -304, -152, -28], "600 K": [-93, -124, -192, -55], "900 K": [-58, -67, -132, -78]}, "seebeck_coefficient_with_scattering_by_density_of_states_microvolt_per_K": {"300 K": [-119, -234, -109, -27], "600 K": [-122, -140, -169, -48], "900 K": [-130, -134, -156, -66]}, "seebeck_coefficient_by_axis_microvolt_per_K": {"a": {"300 K": [-134, -285, -142, -26], "600 K": [-4, -42, -167, -50], "900 K": [31, 21, -69, -67]}, "c": {"300 K": [-324, -326, -161, -29], "600 K": [-223, -236, -216, -59], "900 K": [-182, -185, -198, -86]}}, "conductivity_over_relaxation_time_1e18_per_ohm_m_s": {"300 K": [0.22, 0.59, 5.1, 39], "600 K": [2.1, 2.2, 5.1, 39], "900 K": [5.9, 6.0, 7.6, 38]}, "conductivity_over_relaxation_time_by_axis_1e18_per_ohm_m_s": {"a": {"300 K": [0.2, 0.48, 4.0, 25], "600 K": [1.9, 1.9, 3.8, 24], "900 K": [5.2, 5.2, 5.8, 23]}, "c": {"300 K": [0.26, 0.81, 7.5, 68], "600 K": [2.6, 2.9, 7.8, 67], "900 K": [7.5, 7.7, 11, 66]}}, "undoped_seebeck_coefficient_microvolt_per_K": {"300 K": -152, "600 K": -90, "900 K": -57}, "undoped_seebeck_coefficient_with_scattering_by_density_of_states_microvolt_per_K": {"300 K": -69, "600 K": -120, "900 K": -130}, "undoped_seebeck_coefficient_by_axis_microvolt_per_K": {"a": {"300 K": -67, "600 K": 0, "900 K": 32}, "c": {"300 K": -291, "600 K": -222, "900 K": -181}}, "undoped_conductivity_over_relaxation_time_1e18_per_ohm_m_s": {"300 K": 0.2, "600 K": 2.1, "900 K": 5.9}, "undoped_conductivity_over_relaxation_time_by_axis_1e18_per_ohm_m_s": {"a": {"300 K": 0.19, "600 K": 1.9, "900 K": 5.2}, "c": {"300 K": 0.23, "600 K": 2.5, "900 K": 7.4}}, "undoped_carriers_of_each_sign_per_cm3": {"300 K": 2.4e+18, "600 K": 2.9e+19, "900 K": 8.9e+19}, "fermi_level_above_the_conduction_band_bottom_eV": {"300 K": [-0.06, -0.03, 0.05, 0.27], "600 K": [-0.07, -0.06, 0.01, 0.27], "900 K": [-0.06, -0.05, -0.01, 0.26]}, "conductivity_mass_in_electron_masses": {"300 K": [0.51, 0.51, 0.55, 0.72], "600 K": [0.59, 0.59, 0.61, 0.73], "900 K": [0.64, 0.65, 0.65, 0.75]}, "seebeck_mass_in_electron_masses": {"300 K": [1.3, 1.3, 1.3, 0.93], "600 K": [1.2, 1.2, 1.2, 0.94], "900 K": [1.1, 1.1, 1.1, 0.91]}, "highest_power_factor_over_relaxation_time_1e10_W_per_m_K2_s": {"300 K": 12, "600 K": 23, "900 K": 31}, "doping_at_that_power_factor_per_cm3": {"300 K": 1e+20, "600 K": 2e+20, "900 K": 4e+20}, "seebeck_coefficient_at_that_power_factor_microvolt_per_K": {"300 K": -146, "600 K": -147, "900 K": -128}, "gap_of_these_bands_eV": 0.13}, "ground_state": {"method": "r²SCAN", "program": "dft", "energy_above_hull_meV_per_atom": 0, "magnetic_order": "none"}, "notes_on_the_results": {"notes": ["The undoped crystal's own electrons and holes change the coefficient by 10 μV/K or more up to 10¹⁹ per cm³ at 300 K, up to 10²⁰ at 600 K and up to 10²⁰ at 900 K, and the second set's often at heavier doping and lower temperature too. Those values hang on the gap, and on giving electrons and holes the same relaxation time. r²SCAN usually makes a gap too narrow. HSE06 gives these bands a gap of 0.35 eV.", "The bands have a gap of 0.13 eV, against a gap of 0.18 eV without spin–orbit coupling. A narrow gap or an overlap can change much with the method, and these results with it. r²SCAN puts empty f bands too low and filled ones too high, so these results would be unreliable if the narrow f bands of Th lay near a band edge, which this calculation doesn't tell.", "Within 0.3 eV of their bottom, the conduction bands have minima at a point near k = (0.03, 0.65, 0) (4 valleys). Here k is in the reciprocal axes of the conventional cell. Valleys with a barrier of under 15 meV between them count as one.", "The remaining notes are on the crystal's structure and ground state.", "In r²SCAN, a gap as narrow as this crystal's is often half the real one, or less."]}, "run_times": {"this_property": ["r²SCAN+SOC single point with band energies, 3 runs (9 atoms, 160 k-points): from 10 s (bands at 56 k-points) to 13 s (bands at 140 k-points) on 16 vCPUs (AMD EPYC), summing to 33 s.", "BoltzTraP2, band interpolation and Boltzmann transport (9 atoms, 6 bands, 307 irreducible k-points): 6 s on 4 vCPUs (Intel Xeon).", "BoltzTraP2, band interpolation and search for valleys (9 atoms, 6 bands, 307 irreducible k-points): 4 s on 4 vCPUs (Intel Xeon).", "Together these used 9.5 vCPU-minutes."]}}